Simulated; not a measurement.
{"material": "amorphous Nb₄₁Ti₃₈Ta₂₁ oxide", "family": "optical oxide films and glasses", "design": {"base": "Nb", "second": "Ti", "second_percent": 38, "third": "Ta", "third_percent": 21, "fourth": null, "fourth_percent": 0}, "nominal_atomic_percent": {"Nb": 12.39, "O": 69.79, "Ta": 6.34, "Ti": 11.48}, "method": "One cell of this glass, which learned potentials quenched from the melt and DFT then relaxed. One cell's values scatter about the glass's. Springs kept the hot anions from pairing. So fast a quench leaves more disorder than a real glass has, and the composition may really crystallise or unmix. VASP then calculated the cells in r²SCAN+rVV10 at one k-point, without spin. A cell counts as relaxed if no force is over 0.15 eV/Å. A learned potential proposes how the ions follow a strain or a field, and directions in which it slides are pinned. That can leave one cell's modulus a fifth too high. The moduli are Voigt's averages, an upper bound. Neighbours are counted within 1.32 times the cation's usual distance to its three nearest anions, and their means are over the cations. The mean bond length averages each kind of bond's median. The formation energy is from the elements' crystals and molecules, whose runs had their own cutoff and k-meshes, with no correction. The electrons' responses are plain r²SCAN's. The spectrum is of independent electrons on a finer mesh, with the empty bands raised by HSE06's shift. Tauc's line is fitted where α is 30,000 to 200,000 per cm, and no gap is given where it ends well below the cells' lowest transitions. The index is at 633 nm, from ε∞ in a finite field, with that spectrum's dispersion.", "check_against_measurements": {"summary": "Against measurements on dense films and bulk glasses of oxides and oxynitrides, this method's mean error, and its root-mean-square error in a change, were: density 1% low and 5% (45 cases); Young's modulus 18% low and 21% (29 cases); index 1% high and 3% (34 cases); dielectric constant κ 3% low and 37% (76 cases); Tauc gap 13% low and 23% (31 cases, and 1 with no value). Over amorphous materials of all sorts, they were 1% high and 2% for 50 bond lengths, and 1% high and 13% for 53 coordination numbers. No formation energy or thermal conductivity was compared.", "properties": {"density": {"bar": "met", "least_change_taken_as_resolved": "12%"}, "Young's modulus": {"bar": "missed, with an error in a change of 21% (23% among films), against a bar of 11% and 64% for predicting no change", "least_change_taken_as_resolved": "26%"}, "refractive index": {"bar": "missed, with an error in a change of 4.1% among films, against a bar of 3.5% and 19% for predicting no change", "least_change_taken_as_resolved": "7%"}, "dielectric constant κ": {"bar": "missed, with an error in a change of 37% (45% among films), against a bar of 15% and 90% for predicting no change", "least_change_taken_as_resolved": "57%"}, "Tauc gap": {"bar": "missed, with an error in a change of 23%, against a bar of 9% and 39% for predicting no change", "least_change_taken_as_resolved": "26%"}, "mean bond length": {"bar": "missed, with an error in a change of 2.7% among films, against a bar of 2% and 22% for predicting no change", "least_change_taken_as_resolved": "4%"}, "mean coordination number": {"bar": "missed, with an error in a change of 13% (15% among films), against a bar of 10% and 69% for predicting no change", "least_change_taken_as_resolved": "17%"}}}, "atoms_in_the_cell": {"Nb": 12, "O": 67, "Ta": 6, "Ti": 11}, "density_g_per_cm3": 5.025, "youngs_modulus_gpa": 96.491, "mean_coordination": 5.655, "mean_bond_length_angstrom": 1.967, "formation_energy_ev_per_atom": -3.056, "bulk_modulus_gpa": 58.51, "shear_modulus_gpa": 39.379, "failures": [], "structure_from_the_learned_potential": {"cubic_cell_side_angstrom": 10.808, "positions_angstrom": {"Nb": [[0.557, 5.853, 5.661], [2.865, 8.467, 4.512], [4.971, 2.78, 5.616], [7.894, 0.295, 2.152], [9.895, 4.764, 9.12], [2.212, 6.837, 8.644], [5.87, 7.431, 8.266], [9.965, 3.009, 3.931], [8.072, 7.499, 0.395], [10.561, 10.194, 10.491], [1.589, 10.734, 7.284], [1.948, 7.683, 1.026]], "O": [[9.504, 4.312, 2.598], [8.692, 7.305, 2.333], [3.999, 7.208, 5.155], [4.669, 4.531, 5.024], [1.334, 7.073, 4.551], [9.674, 10.535, 1.619], [7.275, 9.227, 0.885], [0.921, 10.604, 9.066], [3.261, 10.114, 7.921], [2.421, 10.583, 3.177], [6.852, 0.879, 0.624], [4.758, 3.983, 0.477], [6.374, 7.94, 4.191], [2.828, 8.092, 2.642], [5.791, 9.066, 6.912], [5.517, 5.669, 9.183], [9.994, 5.137, 7.144], [8.079, 9.761, 3.636], [1.197, 3.978, 1.09], [0.625, 6.538, 1.508], [7.993, 4.806, 8.429], [4.842, 5.851, 2.681], [2.749, 2.538, 9.857], [10.538, 10.277, 6.814], [5.255, 1.13, 6.889], [1.073, 9.479, 1.141], [10.72, 9.994, 3.974], [6.68, 3.78, 6.688], [4.687, 0.59, 9.856], [9.139, 5.824, 0.021], [7.568, 0.015, 5.888], [1.155, 7.065, 7.13], [6.92, 10.666, 8.93], [9.483, 6.177, 5.09], [3.427, 6.669, 0.374], [8.72, 8.404, 5.567], [4.593, 9.963, 1.459], [5.214, 8.899, 9.528], [6.521, 2.261, 4.807], [3.902, 7.261, 7.988], [4.008, 1.709, 1.564], [0.411, 4.189, 4.603], [2.019, 9.585, 5.758], [8.521, 1.855, 2.775], [8.718, 3.596, 5.366], [1.994, 1.709, 7.043], [1.801, 8.155, 9.914], [9.328, 0.719, 10.032], [6.785, 6.525, 6.845], [6.136, 0.263, 3.301], [7.42, 7.571, 9.341], [9.664, 8.628, 10.378], [0.343, 5.994, 9.381], [6.531, 6.528, 0.757], [2.689, 5.05, 9.058], [1.897, 4.605, 6.535], [9.928, 3.523, 10.685], [7.211, 5.673, 4.505], [4.331, 3.442, 7.569], [9.497, 1.384, 5.174], [6.247, 2.724, 9.602], [8.277, 1.973, 7.851], [3.947, 1.787, 4.387], [0.494, 1.85, 3.254], [0.8, 1.127, 0.713], [4.473, 9.751, 4.457], [0.561, 3.352, 8.773]], "Ta": [[2.406, 3.532, 7.939], [8.143, 5.194, 6.356], [0.669, 0.121, 2.519], [5.104, 10.498, 8.028], [4.221, 0.449, 2.947], [9.39, 10.131, 5.359]], "Ti": [[7.698, 1.328, 9.472], [5.344, 6.102, 4.342], [6.118, 4.13, 8.478], [0.943, 2.738, 10.672], [4.391, 2.286, 10.683], [6.366, 9.696, 4.754], [7.895, 1.939, 6.074], [8.2, 7.316, 4.046], [5.731, 10.059, 0.1], [4.905, 5.708, 0.849], [10.384, 4.965, 1.214]]}}, "structure_relaxed_by_dft": {"cubic_cell_side_angstrom": 10.788, "positions_angstrom": {"Nb": [[0.556, 5.852, 5.646], [2.85, 8.464, 4.492], [4.966, 2.777, 5.586], [7.883, 0.263, 2.148], [9.855, 4.744, 9.087], [2.195, 6.836, 8.647], [5.847, 7.414, 8.248], [9.968, 2.985, 3.923], [8.078, 7.48, 0.385], [10.586, 10.15, 10.476], [1.6, 10.729, 7.272], [1.943, 7.657, 1.031]], "O": [[9.495, 4.268, 2.573], [8.687, 7.31, 2.305], [3.988, 7.206, 5.146], [4.682, 4.532, 4.994], [1.314, 7.105, 4.546], [9.674, 10.483, 1.634], [7.266, 9.223, 0.888], [0.944, 10.667, 9.064], [3.267, 10.11, 7.915], [2.428, 10.505, 3.195], [6.827, 0.896, 0.641], [4.747, 3.982, 0.484], [6.356, 7.933, 4.173], [2.852, 8.037, 2.626], [5.789, 9.058, 6.896], [5.497, 5.66, 9.19], [9.966, 5.169, 7.117], [8.076, 9.717, 3.659], [1.202, 3.945, 1.047], [0.615, 6.511, 1.518], [7.968, 4.795, 8.384], [4.809, 5.88, 2.651], [2.738, 2.525, 9.814], [10.52, 10.224, 6.849], [5.254, 1.153, 6.869], [1.08, 9.447, 1.165], [10.699, 9.958, 4.009], [6.675, 3.748, 6.649], [4.682, 0.596, 9.839], [9.091, 5.783, 0.015], [7.552, 0.034, 5.909], [1.142, 7.06, 7.132], [6.93, 10.684, 8.911], [9.469, 6.189, 5.052], [3.395, 6.656, 0.303], [8.641, 8.389, 5.616], [4.575, 9.912, 1.458], [5.223, 8.906, 9.505], [6.522, 2.239, 4.786], [3.886, 7.28, 7.997], [3.958, 1.681, 1.548], [0.424, 4.196, 4.579], [2.016, 9.583, 5.753], [8.541, 1.812, 2.792], [8.725, 3.592, 5.358], [2.021, 1.721, 7.0], [1.738, 8.173, 9.898], [9.309, 0.679, 10.058], [6.689, 6.461, 6.818], [6.138, 0.242, 3.292], [7.41, 7.563, 9.308], [9.649, 8.595, 10.359], [0.337, 5.953, 9.389], [6.507, 6.543, 0.742], [2.681, 5.045, 9.042], [1.894, 4.609, 6.514], [9.892, 3.479, 10.644], [7.209, 5.681, 4.48], [4.333, 3.462, 7.538], [9.496, 1.374, 5.192], [6.222, 2.729, 9.58], [8.282, 2.013, 7.868], [3.95, 1.787, 4.347], [0.527, 1.836, 3.26], [0.79, 1.107, 0.729], [4.474, 9.743, 4.465], [0.55, 3.345, 8.724]], "Ta": [[2.4, 3.524, 7.919], [8.117, 5.195, 6.305], [0.661, 0.091, 2.542], [5.108, 10.499, 8.02], [4.22, 0.424, 2.946], [9.368, 10.109, 5.396]], "Ti": [[7.708, 1.352, 9.482], [5.324, 6.112, 4.32], [6.083, 4.124, 8.444], [0.924, 2.694, 10.625], [4.374, 2.281, 10.673], [6.352, 9.667, 4.788], [7.881, 1.955, 6.078], [8.196, 7.349, 4.032], [5.724, 10.044, 0.112], [4.886, 5.714, 0.818], [10.372, 4.93, 1.187]]}}, "run_times": ["melt and quench on the learned potential PET-MAD-S 1.6 (with VASP's single points, to correct its pressure), 6 runs (96 to 103 atoms): 7,765 to 8,963 s each on 4 vCPUs (AMD EPYC).", "r²SCAN+rVV10 relaxation in VASP, 6 runs (96 to 103 atoms): 558 to 3,158 s each on 16 vCPUs (AMD EPYC, Intel Xeon).", "r²SCAN response to a field in VASP, 4 runs (96 to 103 atoms): 1,750 to 3,308 s each on 16 vCPUs (AMD EPYC, Intel Xeon).", "r²SCAN+rVV10 force constants in VASP, 4 runs (96 to 103 atoms): 674 to 1,172 s each on 16 vCPUs (AMD EPYC).", "r²SCAN+rVV10 elastic constants in VASP, 6 runs (96 to 103 atoms): 904 to 1,468 s each on 16 vCPUs (AMD EPYC, Intel Xeon).", "HSE06 levels in VASP, 4 runs (96 to 103 atoms): 231 to 361 s each on 16 vCPUs (AMD EPYC, Intel Xeon).", "r²SCAN optical spectrum in VASP, 4 runs (96 to 103 atoms): 672 to 1,043 s each on 16 vCPUs (AMD EPYC, Intel Xeon)."]}